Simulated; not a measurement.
{"material": "amorphous Zr₂₉Ti₂₈Sr₂₃Si₂₀ oxide", "family": "amorphous high-κ oxides", "design": {"base": "Ti", "second": "Zr", "second_percent": 29, "third": "Sr", "third_percent": 23, "fourth": "Si", "fourth_percent": 20, "nitrogen": 0}, "nominal_atomic_percent": {"O": 63.9, "Si": 7.22, "Sr": 8.3, "Ti": 10.11, "Zr": 10.47}, "method": "The learned potential PET-MAD-S 1.6 cooled 6 melts of about 99 atoms (starting temperature 3900 to 4200 K) at 85 to 93 K/ps, with its pressure corrected to DFT's, to 45% of their starting temperature, and then to 300 K in a few ps. r²SCAN+rVV10 then relaxed each glass's atoms and volume at 0 K. Springs kept the hot anions from pairing. So fast a quench leaves more disorder than a real glass has, and the composition may really crystallise or unmix. VASP then calculated the cells in r²SCAN+rVV10 at one k-point, without spin. A cell counts as relaxed if no force is over 0.15 eV/Å. A learned potential proposes how the ions follow a strain or a field, and directions in which it slides are pinned. That can leave one cell's modulus a fifth too high. The moduli are Voigt's averages, an upper bound. Neighbours are counted within 1.32 times the cation's usual distance to its three nearest anions, and their means are over the cations. The mean bond length averages each kind of bond's median. The formation energy is from the elements' crystals and molecules, whose runs had their own cutoff and k-meshes, with no correction. The electrons' responses are plain r²SCAN's. The spectrum is of independent electrons on a finer mesh, with the empty bands raised by HSE06's shift. Tauc's line is fitted where α is 30,000 to 200,000 per cm, and no gap is given where it ends well below the cells' lowest transitions. The index is at 633 nm, from ε∞ in a finite field, with that spectrum's dispersion.", "check_against_measurements": {"summary": "Against measurements on dense films and bulk glasses of oxides and oxynitrides, this method's mean error, and its root-mean-square error in a change, were: density 1% low and 5% (45 cases); Young's modulus 18% low and 21% (29 cases); index 1% high and 3% (34 cases); dielectric constant κ 3% low and 37% (76 cases); Tauc gap 13% low and 23% (31 cases, and 1 with no value). Over amorphous materials of all sorts, they were 1% high and 2% for 50 bond lengths, and 1% high and 13% for 53 coordination numbers. No formation energy or thermal conductivity was compared.", "properties": {"density": {"bar": "met", "least_change_taken_as_resolved": "12%"}, "Young's modulus": {"bar": "missed, with an error in a change of 21% (23% among films), against a bar of 11% and 64% for predicting no change", "least_change_taken_as_resolved": "26%"}, "refractive index": {"bar": "missed, with an error in a change of 4.1% among films, against a bar of 3.5% and 19% for predicting no change", "least_change_taken_as_resolved": "7%"}, "dielectric constant κ": {"bar": "missed, with an error in a change of 37% (45% among films), against a bar of 15% and 90% for predicting no change", "least_change_taken_as_resolved": "57%"}, "Tauc gap": {"bar": "missed, with an error in a change of 23%, against a bar of 9% and 39% for predicting no change", "least_change_taken_as_resolved": "26%"}, "mean bond length": {"bar": "missed, with an error in a change of 2.7% among films, against a bar of 2% and 22% for predicting no change", "least_change_taken_as_resolved": "4%"}, "mean coordination number": {"bar": "missed, with an error in a change of 13% (15% among films), against a bar of 10% and 69% for predicting no change", "least_change_taken_as_resolved": "17%"}}}, "density_g_per_cm3": {"mean": 4.196, "standard_error": 0.031, "cells": 6}, "youngs_modulus_gpa": {"mean": 91.925, "standard_error": 4.996, "cells": 4}, "refractive_index": {"mean": 1.962, "standard_error": 0.003, "cells": 4}, "static_dielectric_constant": {"mean": 15.482, "standard_error": 0.42, "cells": 4}, "tauc_gap_ev": {"mean": 4.68, "standard_error": 0.096, "cells": 4}, "mean_coordination": {"mean": 5.864, "standard_error": 0.07, "cells": 6}, "mean_bond_length_angstrom": {"mean": 2.149, "standard_error": 0.011, "cells": 6}, "formation_energy_ev_per_atom": {"mean": -3.388, "standard_error": 0.003, "cells": 6}, "reuss_lower_bound_on_youngs_modulus_gpa": 78.903, "neighbours": {"O": {"Si": {"number": 0.459, "median_distance_angstrom": 1.636}, "Sr": {"number": 0.992, "median_distance_angstrom": 2.606}, "Ti": {"number": 0.831, "median_distance_angstrom": 1.916}, "Zr": {"number": 1.029, "median_distance_angstrom": 2.125}}, "Si": {"O": {"number": 4.047, "median_distance_angstrom": 1.636}}, "Sr": {"O": {"number": 7.673, "median_distance_angstrom": 2.606}}, "Ti": {"O": {"number": 5.25, "median_distance_angstrom": 1.916}}, "Zr": {"O": {"number": 6.29, "median_distance_angstrom": 2.125}}}, "spectrum": {"note": "Near and below the gap it includes the defect states that so fast a quench leaves.", "photon_energy_ev": [3.7, 4.2, 4.7, 5.2, 5.7, 6.2, 6.7, 7.2, 7.7], "epsilon_2": [0.0, 0.0, 0.023, 0.457, 1.513, 2.48, 3.046, 3.446, 3.941]}, "notes_on_the_results": {"remarks": ["Cell 3 gave no elastic constants. They came out unstable, which this method's noise can cause.", "Cell 6 gave no elastic constants. They came out unstable, which this method's noise can cause.", "HSE06's highest filled and lowest empty levels at Γ, which may be a defect's, lie 4.77, 4.86, 4.81, 4.57 eV apart in the cells. It puts the six levels on each side of the gap 1.25 eV further apart, on average, than r²SCAN does.", "Tauc's line is fitted to the cells' mean r²SCAN spectrum of independent electrons, raised by that much, where α is 30,000 to 200,000 cm⁻¹. α first reaches 10,000 cm⁻¹ at 4.85 eV and 100,000 cm⁻¹ at 5.45 eV.", "The cells' own indices are 1.958, 1.954, 1.968, 1.968, and those cells' mean density is 4.196 g/cm³."]}, "run_times": ["melt and quench on the learned potential PET-MAD-S 1.6 (with VASP's single points, to correct its pressure), 6 runs (97 to 100 atoms): 6,992 to 9,070 s each on 4 vCPUs (AMD EPYC).", "r²SCAN+rVV10 relaxation in VASP, 6 runs (97 to 100 atoms): 316 to 1,124 s each on 16 vCPUs (AMD EPYC, Intel Xeon).", "r²SCAN response to a field in VASP, 4 runs (97 to 100 atoms): 1,753 to 2,219 s each on 16 vCPUs (AMD EPYC).", "r²SCAN+rVV10 force constants in VASP, 4 runs (97 to 100 atoms): 574 to 1,383 s each on 16 vCPUs (AMD EPYC, Intel Xeon).", "r²SCAN+rVV10 elastic constants in VASP, 4 runs (97 to 100 atoms): 832 to 1,100 s each on 16 vCPUs (AMD EPYC, Intel Xeon).", "HSE06 levels in VASP, 4 runs (97 to 100 atoms): 174 to 299 s each on 16 vCPUs (AMD EPYC, Intel Xeon).", "r²SCAN optical spectrum in VASP, 4 runs (97 to 100 atoms): 745 to 1,118 s each on 16 vCPUs (AMD EPYC).", "r²SCAN+rVV10 elastic constants in VASP, with no result, 2 runs: 895 to 1,016 s each on 16 vCPUs (Intel Xeon)."]}